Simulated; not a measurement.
{"material": "ScB₂ on 3C-SiC(110)", "family": "contacts to silicon carbide", "design": {"semiconductor": "3C-SiC", "face": "(110)", "contact": "ScB2"}, "name": "ScB₂ on 3C-SiC(110)", "semiconductor": "3C-SiC", "semiconductor_face": "(110)", "contact": "ScB2", "contact_structure": "relaxed from COD 1510831", "contact_space_group": "P6/mmm", "spin": "none, so any magnetic order is left out", "terminating_element": null, "segregated_element": null, "method": "Periodic cells of alternating semiconductor and contact, each with two interfaces and its own orientation of the contact, which takes the strain. The learned potential PET-MAD chose each cell's endings and arrangement. Our DFT code then relaxed all but the semiconductor's middle in r²SCAN (PAW, 480 eV). A barrier joins r²SCAN's Fermi level to the bulk's HSE06 band edges through the electrostatic potential in that middle, with spin–orbit coupling in the valence edge. It and the interface energy are means of the cell's two interfaces. The interface energy is against the bulk semiconductor and the strained contact, whose strain energy is the learned potential's, at the chemical potentials given, which are in the middle of any range that is left free, and against the pure element for any added atoms. That with no reservoir has each cell at the potentials that favour it least, of those that the two crystals allow. A relaxation has settled once its forces are under 0.12 eV/Å and the next step promises under 0.03 eV, or once they are under 0.35 eV/Å and two steps have gained under 0.03 eV.", "check_against_measurements": {"summary": "This method failed its comparison with measurements on such contacts. Against 8 published barriers of cleanly laid or reacted contacts on bare 6H-SiC, it was 0.39 eV off (root mean square), and 0.18 eV too high on average. Seven more, on oxygen-covered 3C-SiC, were 0.71 eV too low. Over all 15, the difference between two contacts was 0.51 eV off, which is worse than the 0.41 eV of predicting none, and had the right sign in only 12 of 23 pairs that differ by 0.2 eV or more. Most compounds, and interface energies, are unchecked. The calculated gaps are 0.11 to 0.14 eV under the measured ones in Hara's thesis (Kyoto University). So these values are this method's, and aren't known to be a real contact's.", "properties": {}}, "notes": ["every interface is clean and at 0 K; the search lets the outer 3 to 4 Å of each crystal mix, which for a reactive metal can take up most or all of the contact, as that may be only 11 Å thick", "the search is short and can miss the lowest arrangement, and the barriers have no image lowering or band bending", "the k-mesh is shifted to leave out the zone's centre, so states at a band's very edge aren't sampled; a negative barrier means that the Fermi level lies in the band, and its size is rough", "VASP supplied the band edges' small steps from the k-mesh to the true extrema, and the spin–orbit shift"], "electron_barrier_eV": 0.8, "hole_barrier_eV": 1.42, "hse06_band_gap_eV": 2.22, "interface_energy_J_per_m2": 2.83, "interface_energy_with_no_reservoir_J_per_m2": 2.88, "values_are": "means over the cells", "cells_without_a_result": 0, "barrier_standard_error_eV": 0.26, "barrier_standard_error_is": "from these cells' scatter", "chemical_potentials_against_the_elements_eV": {"Si": -0.36, "C": -0.36, "Sc": -1.37, "B": -0.69}, "cells": [{"contact_face": "(10-11)", "contact_strains_percent": [-2.0, -2.2], "area_angstrom2": 53.6, "formula": "C48B47Sc24Si48", "electron_barrier_eV": 1.06, "hole_barrier_eV": 1.16, "interface_energy_J_per_m2": 2.78, "rough_electron_barriers_at_the_semiconductors_upper_and_lower_faces_from_the_field_in_its_middle_eV": [1.45, 0.67], "k_mesh": [4, 4, 1], "largest_force_eV_per_angstrom": 0.102, "relaxation_settled": true, "thickest_mixed_layer_angstrom": 0.0, "contact_atoms": 71, "contact_atoms_over_3.6_angstrom_from_the_semiconductors": 48, "structure_from_the_learned_potential": {"lattice_angstrom": [[6.157, 0.0, 0.0], [0.0, 8.707, 0.0], [0.738, -2.742, 31.867]], "species": ["B", "B", "B", "B", "Sc", "Sc", "Sc", "Sc", "B", "B", "B", "B", "B", "B", "B", "B", "B", "B", "Sc", "Sc", "Sc", "Sc", "B", "C", "C", "Si", "Si", "Si", "Si", "C", "C", "Si", "Si", "C", "C", "C", "C", "Si", "Si", "Si", "C", "Si", "C", "Si", "C", "Si", "C", "Si", "C", "Si", "C", "Si", "C", "Si", "C", "Si", "C", "Si", "C", "Si", "C", "Si", "C", "Si", "C", "Si", "C", "Si", "C", "Si", "C", "Si", "C", "Si", "C", "Si", "C", "Si", "C", "Si", "C", "Si", "C", "Si", "C", "Si", "C", "Si", "C", "Si", "C", "Si", "C", "Si", "C", "Si", "C", "Si", "C", "Si", "C", "Si", "C", "C", "C", "C", "C", "Si", "Si", "Si", "Si", "C", "C", "C", "C", "Si", "Si", "Si", "Si", "Sc", "Sc", "Sc", "Sc", "B", "B", "B", "B", "B", "B", "B", "B", "B", "B", "B", "B", "Sc", "Sc", "Sc", "Sc", "B", "B", "B", "B", "B", "B", "B", "B", "Sc", "Sc", "Sc", "Sc", "B", "B", "B", "B", "B", "B", "B", "B", "Sc", "Sc", "Sc", "Sc", "B", "B", "B", "B"], "cartesian_positions_angstrom": [[1.543, 4.243, -12.963], [4.621, 4.244, -12.963], [3.083, 8.643, -12.908], [0.004, 8.646, -12.898], [1.542, 6.711, -12.645], [4.62, 6.711, -12.645], [0.002, 2.361, -12.543], [3.081, 2.364, -12.536], [3.081, 4.775, -12.276], [0.003, 4.766, -12.265], [4.619, 0.467, -12.141], [1.544, 0.468, -12.141], [0.002, 5.886, -10.939], [3.08, 5.866, -10.935], [4.555, 1.526, -10.674], [1.607, 1.525, -10.675], [4.621, 6.346, -10.341], [1.541, 6.345, -10.341], [0.004, 8.348, -10.339], [3.082, 8.294, -10.334], [1.515, 4.064, -10.304], [4.645, 4.066, -10.303], [3.082, 2.185, -10.092], [3.079, 3.107, -8.642], [0.002, 3.232, -8.568], [1.449, 2.017, -8.541], [4.713, 2.017, -8.54], [1.539, 6.714, -8.397], [4.616, 6.714, -8.397], [-0.001, 7.691, -8.258], [3.078, 7.69, -8.254], [3.078, 4.306, -7.053], [-0.001, 4.322, -7.019], [1.544, 5.39, -7.003], [4.609, 5.39, -7.002], [1.532, 1.107, -6.893], [4.625, 1.106, -6.894], [3.079, 0.04, -6.843], [6.157, 0.022, -6.829], [4.612, 6.501, -5.404], [3.079, 3.286, -5.433], [4.621, 2.212, -5.385], [3.078, 7.604, -5.348], [1.546, 6.5, -5.405], [6.157, 3.291, -5.405], [1.536, 2.213, -5.385], [6.158, 7.59, -5.345], [0.0, 0.0, -3.848], [4.618, 5.442, -3.848], [0.0, 4.354, -3.848], [4.618, 1.088, -3.848], [3.079, 0.0, -3.848], [1.539, 5.442, -3.848], [3.079, 4.354, -3.848], [1.539, 1.088, -3.848], [1.539, 2.177, -2.309], [0.0, 7.619, -2.309], [1.539, 6.531, -2.309], [0.0, 3.265, -2.309], [4.618, 2.177, -2.309], [3.079, 7.619, -2.309], [4.618, 6.531, -2.309], [3.079, 3.265, -2.309], [3.079, 4.354, -0.77], [1.539, 1.088, -0.77], [3.079, 0.0, -0.77], [1.539, 5.442, -0.77], [6.157, 4.354, -0.77], [4.618, 1.088, -0.77], [6.157, 0.0, -0.77], [4.618, 5.442, -0.77], [4.618, 6.531, 0.77], [3.079, 3.265, 0.77], [4.618, 2.177, 0.77], [3.079, 7.619, 0.77], [1.539, 6.531, 0.77], [0.0, 3.265, 0.77], [1.539, 2.177, 0.77], [0.0, 7.619, 0.77], [0.0, 0.0, 2.309], [4.618, 5.442, 2.309], [0.0, 4.354, 2.309], [4.618, 1.088, 2.309], [3.079, 0.0, 2.309], [1.539, 5.442, 2.309], [3.079, 4.354, 2.309], [1.539, 1.088, 2.309], [1.539, 2.177, 3.848], [0.0, 7.619, 3.848], [1.539, 6.531, 3.848], [0.0, 3.265, 3.848], [4.618, 2.177, 3.848], [3.079, 7.619, 3.848], [4.618, 6.531, 3.848], [3.079, 3.265, 3.848], [3.085, 4.357, 5.398], [1.532, 1.091, 5.381], [3.073, 0.004, 5.397], [1.547, 5.444, 5.38], [0.006, 4.358, 5.398], [4.611, 1.091, 5.381], [-0.006, 0.004, 5.397], [4.625, 5.444, 5.38], [3.084, 7.607, 6.926], [0.005, 7.607, 6.927], [3.073, 3.253, 6.928], [6.152, 3.253, 6.928], [1.528, 6.526, 6.953], [4.606, 6.526, 6.953], [1.551, 2.172, 6.955], [4.63, 2.172, 6.955], [1.403, 5.452, 8.443], [4.482, 5.452, 8.443], [1.675, 1.098, 8.447], [4.753, 1.098, 8.447], [0.133, 0.017, 8.464], [3.211, 0.017, 8.464], [2.944, 4.376, 8.463], [6.023, 4.376, 8.463], [0.725, 1.894, 10.405], [3.804, 1.894, 10.405], [2.295, 6.252, 10.416], [5.373, 6.252, 10.416], [5.466, 3.8, 10.432], [2.388, 3.8, 10.432], [0.641, 8.152, 10.437], [3.72, 8.152, 10.437], [0.808, 4.302, 11.066], [3.887, 4.302, 11.066], [5.296, 8.655, 11.074], [2.217, 8.655, 11.074], [5.33, 1.057, 12.438], [2.252, 1.057, 12.438], [0.772, 5.411, 12.436], [3.851, 5.411, 12.436], [5.382, 3.481, 12.797], [2.304, 3.481, 12.797], [0.719, 7.834, 12.803], [3.798, 7.834, 12.803], [5.372, 5.933, 13.146], [2.294, 5.933, 13.146], [0.728, 1.579, 13.147], [3.807, 1.58, 13.147], [2.283, 7.009, 14.604], [5.362, 7.009, 14.604], [3.82, 2.657, 14.597], [0.742, 2.657, 14.597], [5.355, 0.75, 14.955], [2.276, 0.75, 14.955], [0.746, 5.11, 14.948], [3.825, 5.11, 14.948], [3.82, 7.543, 15.331], [0.742, 7.543, 15.331], [5.36, 3.198, 15.32], [2.28, 3.198, 15.32], [3.82, 8.61, 16.766], [0.742, 8.61, 16.767], [5.361, 4.278, 16.75], [2.282, 4.278, 16.75], [0.741, 2.349, 17.11], [3.82, 2.349, 17.107], [2.281, 6.717, 17.14], [5.36, 6.717, 17.14], [5.361, 0.434, 17.484], [2.278, 0.434, 17.485], [0.742, 4.82, 17.482], [3.82, 4.819, 17.478]]}, "structure_relaxed_in_r2scan": {"lattice_angstrom": [[6.157, 0.0, 0.0], [0.0, 8.707, 0.0], [0.745, -2.66, 31.879]], "species": ["B", "B", "B", "B", "Sc", "Sc", "Sc", "Sc", "B", "B", "B", "B", "B", "B", "B", "B", "B", "B", "Sc", "Sc", "Sc", "Sc", "B", "C", "C", "Si", "Si", "Si", "Si", "C", "C", "Si", "Si", "C", "C", "C", "C", "Si", "Si", "Si", "C", "Si", "C", "Si", "C", "Si", "C", "Si", "C", "Si", "C", "Si", "C", "Si", "C", "Si", "C", "Si", "C", "Si", "C", "Si", "C", "Si", "C", "Si", "C", "Si", "C", "Si", "C", "Si", "C", "Si", "C", "Si", "C", "Si", "C", "Si", "C", "Si", "C", "Si", "C", "Si", "C", "Si", "C", "Si", "C", "Si", "C", "Si", "C", "Si", "C", "Si", "C", "Si", "C", "Si", "C", "C", "C", "C", "C", "Si", "Si", "Si", "Si", "C", "C", "C", "C", "Si", "Si", "Si", "Si", "Sc", "Sc", "Sc", "Sc", "B", "B", "B", "B", "B", "B", "B", "B", "B", "B", "B", "B", "Sc", "Sc", "Sc", "Sc", "B", "B", "B", "B", "B", "B", "B", "B", "Sc", "Sc", "Sc", "Sc", "B", "B", "B", "B", "B", "B", "B", "B", "Sc", "Sc", "Sc", "Sc", "B", "B", "B", "B"], "cartesian_positions_angstrom": [[1.544, 4.206, -12.977], [4.618, 4.206, -12.976], [3.08, 8.631, -12.947], [0.002, 8.625, -12.91], [1.543, 6.691, -12.649], [4.618, 6.691, -12.648], [0.002, 2.338, -12.561], [3.081, 2.339, -12.532], [3.081, 4.734, -12.267], [0.002, 4.741, -12.271], [4.616, 0.438, -12.172], [1.546, 0.437, -12.172], [0.002, 5.882, -10.966], [3.081, 5.866, -10.968], [4.554, 1.523, -10.687], [1.608, 1.523, -10.687], [4.62, 6.355, -10.359], [1.541, 6.354, -10.359], [0.001, 8.347, -10.352], [3.081, 8.279, -10.345], [1.514, 4.067, -10.289], [4.646, 4.068, -10.288], [3.08, 2.165, -10.114], [3.08, 3.096, -8.656], [0.002, 3.228, -8.56], [1.44, 2.005, -8.528], [4.72, 2.005, -8.528], [1.54, 6.722, -8.385], [4.621, 6.722, -8.385], [0.001, 7.705, -8.268], [3.08, 7.696, -8.264], [3.08, 4.308, -7.036], [0.001, 4.316, -7.001], [1.546, 5.393, -7.01], [4.614, 5.393, -7.01], [1.536, 1.106, -6.888], [4.624, 1.106, -6.888], [3.08, 0.042, -6.843], [6.158, 0.026, -6.828], [4.612, 6.506, -5.398], [3.079, 3.285, -5.429], [4.621, 2.211, -5.378], [3.079, 7.609, -5.356], [1.547, 6.506, -5.398], [6.158, 3.29, -5.4], [1.537, 2.211, -5.378], [6.158, 7.594, -5.353], [0.0, 0.0, -3.848], [4.618, 5.442, -3.848], [0.0, 4.354, -3.848], [4.618, 1.088, -3.848], [3.079, 0.0, -3.848], [1.539, 5.442, -3.848], [3.079, 4.354, -3.848], [1.539, 1.088, -3.848], [1.539, 2.177, -2.309], [0.0, 7.619, -2.309], [1.539, 6.531, -2.309], [0.0, 3.265, -2.309], [4.618, 2.177, -2.309], [3.079, 7.619, -2.309], [4.618, 6.531, -2.309], [3.079, 3.265, -2.309], [3.079, 4.354, -0.77], [1.539, 1.088, -0.77], [3.079, 0.0, -0.77], [1.539, 5.442, -0.77], [6.157, 4.354, -0.77], [4.618, 1.088, -0.77], [6.157, 0.0, -0.77], [4.618, 5.442, -0.77], [4.618, 6.531, 0.77], [3.079, 3.265, 0.77], [4.618, 2.177, 0.77], [3.079, 7.619, 0.77], [1.539, 6.531, 0.77], [0.0, 3.265, 0.77], [1.539, 2.177, 0.77], [0.0, 7.619, 0.77], [0.0, 0.0, 2.309], [4.618, 5.442, 2.309], [0.0, 4.354, 2.309], [4.618, 1.088, 2.309], [3.079, 0.0, 2.309], [1.539, 5.442, 2.309], [3.079, 4.354, 2.309], [1.539, 1.088, 2.309], [1.539, 2.177, 3.848], [0.0, 7.619, 3.848], [1.539, 6.531, 3.848], [0.0, 3.265, 3.848], [4.618, 2.177, 3.848], [3.079, 7.619, 3.848], [4.618, 6.531, 3.848], [3.079, 3.265, 3.848], [3.082, 4.354, 5.39], [1.529, 1.088, 5.384], [3.07, 0.001, 5.389], [1.545, 5.441, 5.384], [0.003, 4.355, 5.39], [4.607, 1.088, 5.384], [-0.009, 0.002, 5.389], [4.623, 5.442, 5.384], [3.079, 7.603, 6.93], [0.001, 7.604, 6.929], [3.066, 3.249, 6.931], [6.145, 3.249, 6.931], [1.52, 6.522, 6.937], [4.599, 6.522, 6.937], [1.546, 2.167, 6.938], [4.626, 2.167, 6.939], [1.388, 5.448, 8.443], [4.467, 5.448, 8.445], [1.672, 1.091, 8.446], [4.75, 1.091, 8.446], [0.123, 0.007, 8.445], [3.202, 0.008, 8.445], [2.938, 4.363, 8.446], [6.017, 4.363, 8.446], [0.731, 1.886, 10.394], [3.81, 1.887, 10.4], [2.311, 6.238, 10.393], [5.388, 6.238, 10.395], [5.483, 3.786, 10.429], [2.402, 3.785, 10.43], [0.64, 8.139, 10.434], [3.719, 8.14, 10.435], [0.82, 4.291, 11.084], [3.899, 4.288, 11.088], [5.302, 8.645, 11.087], [2.222, 8.644, 11.087], [5.342, 1.046, 12.442], [2.263, 1.048, 12.439], [0.776, 5.404, 12.433], [3.854, 5.408, 12.432], [5.392, 3.467, 12.797], [2.317, 3.467, 12.796], [0.725, 7.82, 12.797], [3.804, 7.822, 12.799], [5.381, 5.929, 13.161], [2.302, 5.929, 13.161], [0.737, 1.574, 13.164], [3.816, 1.573, 13.159], [2.29, 7.018, 14.608], [5.369, 7.019, 14.608], [3.823, 2.679, 14.605], [0.745, 2.673, 14.604], [5.363, 0.767, 14.948], [2.285, 0.767, 14.948], [0.751, 5.127, 14.934], [3.83, 5.124, 14.936], [3.828, 7.558, 15.318], [0.749, 7.558, 15.318], [5.366, 3.211, 15.325], [2.287, 3.21, 15.323], [3.826, 8.644, 16.764], [0.748, 8.643, 16.764], [5.368, 4.309, 16.766], [2.285, 4.309, 16.765], [0.747, 2.387, 17.135], [3.825, 2.385, 17.123], [2.29, 6.752, 17.145], [5.363, 6.754, 17.147], [5.365, 0.469, 17.476], [2.286, 0.469, 17.476], [0.747, 4.86, 17.487], [3.827, 4.866, 17.479]]}}, {"contact_face": "(11-20)", "contact_strains_percent": [7.0, -2.0], "area_angstrom2": 40.2, "formula": "C48B36Sc18Si48", "electron_barrier_eV": 0.54, "hole_barrier_eV": 1.68, "interface_energy_J_per_m2": 2.87, "k_mesh": [6, 4, 1], "largest_force_eV_per_angstrom": 0.09, "relaxation_settled": true, "thickest_mixed_layer_angstrom": 0.0, "contact_atoms": 54, "contact_atoms_over_3.6_angstrom_from_the_semiconductors": 30, "structure_from_the_learned_potential": {"lattice_angstrom": [[3.079, 4.354, 0.0], [-6.157, 4.354, 0.0], [1.534, 2.17, 38.925]], "species": ["Sc", "Sc", "B", "B", "B", "B", "Sc", "B", "B", "B", "B", "Sc", "B", "Sc", "B", "Sc", "B", "B", "C", "C", "Si", "Si", "Si", "C", "Si", "C", "Si", "C", "C", "Si", "C", "Si", "C", "Si", "Si", "C", "C", "Si", "C", "Si", "C", "Si", "Si", "C", "Si", "C", "Si", "C", "Si", "C", "Si", "C", "Si", "C", "Si", "C", "Si", "C", "Si", "C", "Si", "C", "Si", "C", "Si", "C", "Si", "C", "Si", "C", "Si", "C", "Si", "C", "Si", "C", "Si", "C", "Si", "C", "Si", "C", "Si", "C", "Si", "C", "Si", "C", "Si", "C", "Si", "C", "Si", "C", "Si", "C", "C", "Si", "Si", "C", "Si", "C", "Si", "C", "C", "Si", "C", "Si", "C", "Si", "Si", "Si", "C", "C", "B", "B", "Sc", "B", "Sc", "B", "Sc", "B", "B", "B", "B", "Sc", "B", "B", "B", "B", "Sc", "Sc", "Sc", "Sc", "B", "B", "B", "B", "Sc", "Sc", "B", "B", "B", "B", "Sc", "Sc", "B", "B", "B", "B"], "cartesian_positions_angstrom": [[0.083, 5.69, -16.377], [-2.98, 7.856, -16.355], [-0.433, 1.665, -16.373], [-2.464, 5.343, -16.355], [0.587, 3.101, -16.342], [-3.486, 3.899, -16.325], [-1.452, 3.509, -14.869], [-1.004, 0.938, -14.835], [-1.918, 6.074, -14.791], [1.058, 3.842, -14.777], [-3.942, 3.175, -14.712], [-4.52, 5.696, -14.676], [-0.616, 1.689, -13.404], [-3.01, 7.918, -13.399], [-2.351, 5.35, -13.302], [0.078, 5.587, -13.306], [0.452, 3.047, -13.218], [-3.256, 3.902, -13.148], [-3.149, 3.106, -11.692], [0.068, 3.448, -11.592], [-1.387, 2.266, -11.546], [1.545, 2.282, -11.497], [-1.687, 6.42, -11.476], [-3.083, 7.588, -11.344], [-3.109, 4.255, -10.09], [-4.622, 5.405, -10.07], [0.044, 4.434, -10.031], [-1.499, 1.157, -9.994], [-1.579, 5.357, -9.969], [-0.01, 0.016, -9.96], [0.028, 3.291, -8.502], [-4.605, 6.532, -8.486], [-3.105, 3.237, -8.497], [-1.523, 2.212, -8.461], [-1.568, 6.501, -8.456], [-3.079, 7.624, -8.428], [-4.619, 5.442, -6.944], [-3.09, 4.343, -6.946], [-1.532, 1.106, -6.928], [0.013, 4.362, -6.936], [-1.546, 5.425, -6.922], [-0.001, 0.004, -6.909], [-1.542, 6.525, -5.386], [-3.084, 3.264, -5.397], [-4.615, 6.531, -5.392], [-3.077, 7.619, -5.38], [-1.538, 2.184, -5.385], [0.005, 3.269, -5.395], [-3.079, 4.354, -3.848], [-1.539, 5.442, -3.848], [-6.157, 4.354, -3.848], [-4.618, 5.442, -3.848], [0.0, 4.354, -3.848], [-1.539, 1.088, -3.848], [-1.539, 6.531, -2.309], [-3.079, 3.265, -2.309], [-4.618, 6.531, -2.309], [-3.079, 7.619, -2.309], [-1.539, 2.177, -2.309], [0.0, 3.265, -2.309], [-3.079, 4.354, -0.77], [-1.539, 5.442, -0.77], [-6.157, 4.354, -0.77], [-4.618, 5.442, -0.77], [0.0, 4.354, -0.77], [-1.539, 1.088, -0.77], [-1.539, 6.531, 0.77], [-3.079, 3.265, 0.77], [-4.618, 6.531, 0.77], [-3.079, 7.619, 0.77], [-1.539, 2.177, 0.77], [0.0, 3.265, 0.77], [-3.079, 4.354, 2.309], [-1.539, 5.442, 2.309], [-6.157, 4.354, 2.309], [-4.618, 5.442, 2.309], [0.0, 4.354, 2.309], [-1.539, 1.088, 2.309], [-1.539, 6.531, 3.848], [-3.079, 3.265, 3.848], [-4.618, 6.531, 3.848], [-3.079, 7.619, 3.848], [-1.539, 2.177, 3.848], [0.0, 3.265, 3.848], [-3.081, 4.347, 5.387], [-1.544, 5.44, 5.396], [-6.154, 4.352, 5.393], [-4.616, 5.44, 5.378], [0.001, 4.36, 5.386], [-1.534, 1.091, 5.395], [1.538, 2.177, 6.909], [-3.084, 3.246, 6.923], [-1.526, 2.183, 6.936], [0.008, 3.28, 6.927], [-1.55, 6.518, 6.947], [-3.08, 7.616, 6.944], [-4.618, 5.443, 8.428], [-3.106, 4.322, 8.457], [0.016, 4.385, 8.462], [-1.564, 5.411, 8.496], [-6.144, 4.352, 8.487], [-1.512, 1.111, 8.501], [1.529, 2.189, 9.961], [-3.118, 3.176, 9.968], [0.04, 3.33, 9.994], [-1.495, 2.252, 10.031], [-3.083, 7.578, 10.068], [-1.57, 6.429, 10.09], [-4.622, 5.404, 11.343], [-3.223, 4.237, 11.476], [0.007, 0.096, 11.498], [0.154, 4.437, 11.545], [-1.469, 1.265, 11.592], [-1.607, 5.278, 11.69], [-1.715, 6.071, 13.145], [-1.085, 0.86, 13.217], [-1.46, 3.394, 13.303], [-3.888, 3.166, 13.299], [-4.548, 5.735, 13.397], [0.926, 3.855, 13.403], [-2.977, 7.863, 14.671], [-2.402, 5.344, 14.71], [-0.48, 1.657, 14.776], [-3.455, 3.89, 14.79], [0.532, 3.108, 14.835], [0.087, 5.678, 14.866], [-1.948, 6.069, 16.325], [-0.954, 0.916, 16.342], [-4.004, 3.159, 16.355], [1.104, 3.834, 16.374], [-4.519, 5.672, 16.351], [-1.459, 3.507, 16.372], [-2.987, 7.85, 17.898], [0.085, 5.678, 17.923], [-2.481, 5.329, 17.898], [0.603, 3.113, 17.914], [-3.507, 3.876, 17.91], [-0.422, 1.664, 17.903], [-4.53, 5.675, 19.46], [-1.453, 3.5, 19.46], [-4.021, 3.148, 19.462], [-0.938, 0.939, 19.463], [-1.969, 6.052, 19.463], [1.116, 3.843, 19.463], [-2.989, 7.85, 21.022], [0.083, 5.678, 20.996], [-2.483, 5.329, 21.027], [0.6, 3.113, 21.011], [-3.509, 3.876, 21.016], [-0.424, 1.664, 21.023]]}, "structure_relaxed_in_r2scan": {"lattice_angstrom": [[3.079, 4.354, 0.0], [-6.157, 4.354, 0.0], [1.547, 2.169, 38.976]], "species": ["Sc", "Sc", "B", "B", "B", "B", "Sc", "B", "B", "B", "B", "Sc", "B", "Sc", "B", "Sc", "B", "B", "C", "C", "Si", "Si", "Si", "C", "Si", "C", "Si", "C", "C", "Si", "C", "Si", "C", "Si", "Si", "C", "C", "Si", "C", "Si", "C", "Si", "Si", "C", "Si", "C", "Si", "C", "Si", "C", "Si", "C", "Si", "C", "Si", "C", "Si", "C", "Si", "C", "Si", "C", "Si", "C", "Si", "C", "Si", "C", "Si", "C", "Si", "C", "Si", "C", "Si", "C", "Si", "C", "Si", "C", "Si", "C", "Si", "C", "Si", "C", "Si", "C", "Si", "C", "Si", "C", "Si", "C", "Si", "C", "C", "Si", "Si", "C", "Si", "C", "Si", "C", "C", "Si", "C", "Si", "C", "Si", "Si", "Si", "C", "C", "B", "B", "Sc", "B", "Sc", "B", "Sc", "B", "B", "B", "B", "Sc", "B", "B", "B", "B", "Sc", "Sc", "Sc", "Sc", "B", "B", "B", "B", "Sc", "Sc", "B", "B", "B", "B", "Sc", "Sc", "B", "B", "B", "B"], "cartesian_positions_angstrom": [[0.051, 5.689, -16.396], [-2.994, 7.853, -16.372], [-0.441, 1.66, -16.384], [-2.474, 5.338, -16.365], [0.558, 3.106, -16.357], [-3.494, 3.908, -16.333], [-1.456, 3.508, -14.878], [-1.034, 0.944, -14.851], [-1.943, 6.092, -14.798], [1.048, 3.849, -14.794], [-3.972, 3.19, -14.736], [-4.542, 5.708, -14.687], [-0.63, 1.706, -13.417], [-3.043, 7.925, -13.408], [-2.36, 5.353, -13.284], [0.071, 5.596, -13.29], [0.437, 3.04, -13.221], [-3.227, 3.892, -13.133], [-3.135, 3.088, -11.682], [0.078, 3.429, -11.576], [-1.372, 2.251, -11.526], [1.555, 2.279, -11.485], [-1.686, 6.42, -11.464], [-3.072, 7.593, -11.345], [-3.098, 4.253, -10.075], [-4.606, 5.406, -10.054], [0.055, 4.43, -10.025], [-1.491, 1.153, -9.983], [-1.57, 5.354, -9.964], [0.002, 0.019, -9.956], [0.035, 3.287, -8.496], [-4.596, 6.533, -8.48], [-3.098, 3.231, -8.488], [-1.515, 2.207, -8.458], [-1.562, 6.5, -8.454], [-3.072, 7.623, -8.429], [-4.614, 5.437, -6.94], [-3.085, 4.338, -6.942], [-1.526, 1.101, -6.924], [0.017, 4.36, -6.937], [-1.542, 5.421, -6.92], [0.003, -0.003, -6.91], [-1.54, 6.522, -5.388], [-3.08, 3.258, -5.391], [-4.615, 6.528, -5.394], [-3.077, 7.615, -5.375], [-1.535, 2.179, -5.389], [0.007, 3.268, -5.393], [-3.079, 4.354, -3.848], [-1.539, 5.442, -3.848], [-6.157, 4.354, -3.848], [-4.618, 5.442, -3.848], [0.0, 4.354, -3.848], [-1.539, 1.088, -3.848], [-1.539, 6.531, -2.309], [-3.079, 3.265, -2.309], [-4.618, 6.531, -2.309], [-3.079, 7.619, -2.309], [-1.539, 2.177, -2.309], [0.0, 3.265, -2.309], [-3.079, 4.354, -0.77], [-1.539, 5.442, -0.77], [-6.157, 4.354, -0.77], [-4.618, 5.442, -0.77], [0.0, 4.354, -0.77], [-1.539, 1.088, -0.77], [-1.539, 6.531, 0.77], [-3.079, 3.265, 0.77], [-4.618, 6.531, 0.77], [-3.079, 7.619, 0.77], [-1.539, 2.177, 0.77], [0.0, 3.265, 0.77], [-3.079, 4.354, 2.309], [-1.539, 5.442, 2.309], [-6.157, 4.354, 2.309], [-4.618, 5.442, 2.309], [0.0, 4.354, 2.309], [-1.539, 1.088, 2.309], [-1.539, 6.531, 3.848], [-3.079, 3.265, 3.848], [-4.618, 6.531, 3.848], [-3.079, 7.619, 3.848], [-1.539, 2.177, 3.848], [0.0, 3.265, 3.848], [-3.079, 4.347, 5.385], [-1.541, 5.437, 5.393], [-6.154, 4.353, 5.391], [-4.616, 5.439, 5.377], [0.005, 4.357, 5.386], [-1.532, 1.092, 5.395], [1.543, 2.177, 6.908], [-3.081, 3.248, 6.919], [-1.522, 2.187, 6.936], [0.014, 3.281, 6.924], [-1.545, 6.518, 6.941], [-3.075, 7.617, 6.94], [-4.611, 5.447, 8.427], [-3.1, 4.324, 8.454], [0.025, 4.385, 8.458], [-1.557, 5.41, 8.486], [-6.135, 4.357, 8.48], [-1.503, 1.112, 8.494], [1.542, 2.195, 9.954], [-3.109, 3.176, 9.962], [0.05, 3.33, 9.983], [-1.483, 2.253, 10.023], [-3.066, 7.582, 10.053], [-1.557, 6.429, 10.074], [-4.61, 5.414, 11.343], [-3.224, 4.242, 11.462], [0.018, 0.1, 11.485], [0.169, 4.428, 11.525], [-1.459, 1.252, 11.574], [-1.595, 5.262, 11.679], [-1.686, 6.065, 13.13], [-1.099, 0.858, 13.217], [-1.466, 3.412, 13.284], [-3.898, 3.171, 13.279], [-4.58, 5.743, 13.404], [0.912, 3.877, 13.412], [-3.0, 7.879, 14.681], [-2.43, 5.361, 14.73], [-0.489, 1.667, 14.788], [-3.479, 3.91, 14.792], [0.508, 3.115, 14.845], [0.086, 5.679, 14.872], [-1.95, 6.079, 16.326], [-0.977, 0.923, 16.349], [-4.009, 3.155, 16.358], [1.102, 3.831, 16.376], [-4.529, 5.67, 16.365], [-1.484, 3.506, 16.389], [-3.002, 7.851, 17.913], [0.079, 5.678, 17.941], [-2.484, 5.336, 17.904], [0.592, 3.112, 17.921], [-3.51, 3.878, 17.92], [-0.438, 1.668, 17.911], [-4.532, 5.674, 19.483], [-1.461, 3.506, 19.483], [-4.012, 3.145, 19.483], [-0.958, 0.941, 19.483], [-1.959, 6.06, 19.482], [1.098, 3.851, 19.483], [-3.0, 7.85, 21.053], [0.081, 5.677, 21.025], [-2.482, 5.335, 21.062], [0.594, 3.112, 21.045], [-3.508, 3.877, 21.046], [-0.437, 1.667, 21.055]]}}], "notes_on_the_results": {"notes": ["the search could add or remove atoms at the chemical potentials given, as if from a reservoir, and the interface energy includes what that gained; had the two crystals been their only source, with pure elements left over, the same cells would give 2.88 J/m², or less if those elements reacted in turn"]}, "run_times": ["structure search with the learned potential PET-MAD, 4 runs (150 to 236 atoms): 442 to 853 s each on 16 vCPUs (Intel Xeon).", "r²SCAN relaxation in our DFT code, 2 runs (150 to 167 atoms): 126 to 165 s each on 16 vCPUs (Intel Xeon).", "r²SCAN single point in our DFT code (167 atoms): 467 s on 16 vCPUs (Intel Xeon).", "r²SCAN single point in our DFT code (150 atoms): 112 s on 16 vCPUs (Intel Xeon)."]}